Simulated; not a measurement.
{"formula": "La5In3", "space_group": "I4/mcm", "property": "Bader charges", "method": {"name": "r²SCAN, with Bader's analysis of the density", "program": "our DFT code", "known_error": "In our tests on over 100 crystals, our DFT code's and VASP's mean charges of an element differed by 0.01 e in the median, and by about 0.3 e at most, in perchlorates, where our DFT code's match a calculation with all the electrons."}, "notes": ["Sites are numbered by element in the order of the structure's list, and are given only where an element's atoms differ by 0.05 e or more.", "A Bader charge is not an oxidation state: in a salt it's usually smaller, and in an alloy it also counts how the atoms share the space.", "Our own script averages the atoms' charges, and gives any maximum of the density on a bond between two like atoms of a non-metal or metalloid to those atoms.", "Electrons between the atoms, as in an electride, count as an atom's unless the density has a maximum there.", "The remaining notes are on the crystal's structure and ground state.", "r²SCAN can give a metal moments that are too large, or that the real one lacks, and can choose the wrong order."], "caution": "The crystal's structure or ground state is in some doubt; see the notes after the results.", "structure": {"cell": {"a": 12.976, "c": 6.306}, "sites": [["La", "4b", 0, 0.5, 0.25], ["La", "16k", 0.0869, 0.2195, 0], ["In", "4a", 0, 0, 0.25], ["In", "8h", 0.1601, 0.6601, 0]], "relaxed_in": "r²SCAN", "starting_structure": "a calculated one, made by putting other elements into a structure from the Materials Project or the Crystallography Open Database and relaxing it with the learned potential PET-OMat"}, "values": {"mean_charges_e": {"La": 1.02, "In": -1.7}, "charges_of_unlike_sites_e": {"La1": 0.62, "La2": 1.12, "In1": -1.46, "In2": -1.82}, "mean_basin_volumes_Å3": {"La": 28.8, "In": 40.5}}, "ground_state": {"method": "r²SCAN", "program": "our DFT code", "energy_above_hull_meV_per_atom": 0, "magnetic_order": "ferromagnetic"}, "notes_on_the_results": {"notes": ["The remaining notes are on the crystal's structure and ground state.", "Learned potentials relaxed some other structures of this formula and put them higher, and DFT didn't calculate them, so one may still be lower."]}, "run_times": {"this_property": ["Our DFT code, r²SCAN single point with Bader charges (16 atoms, 160 k-points, spin-polarised): 94 s on 16 vCPUs (AMD EPYC)."]}}